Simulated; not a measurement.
{"material": "amorphous Al₀.₅Ga₀.₅O₀.₉₁N₀.₃₉ on monolayer WS₂", "family": "amorphous insulators on monolayer channels", "design": {"channel": "WS2", "host": "Al", "guest": "Ga", "share": 0.5, "nitrogen": 0.3}, "what": "one periodic stack of amorphous Al₀.₅Ga₀.₅O₀.₉₁N₀.₃₉ and monolayer WS₂, with two interfaces", "formula": "Al31Ga31W12H8N26O58S24", "method": "A stack is periodic, with one perfect trigonal prismatic sheet of 12 formula units between the two faces of a film of the insulator. The film was melted and quenched alone by the learned potential PET-MAD, with every mass set to 25 u, and four hydrogens on each face, which extra anions balance (two H₂O in an oxide). Restraints kept it within 21 Å, the anions apart, and each hydrogen on an anion near its face. That potential, with D3's dispersion, laid the sheet on the film and set the stack's height. Then r²SCAN+rVV10 relaxed its atoms for up to about eight steps at Γ, and r²SCAN at one other k-point lined up the sheet and the film's middle by the potentials at their atoms. The insulator's edges are medians over 6 cells of the glass alone, which PET-MAD quenched and r²SCAN relaxed. They are from PBE0 with 1/ε∞ of exact exchange, in one snapshot of PET-MAD's zero-point and 300 K vibrations. The sheet is cut from the 2H crystal, as r²SCAN+rVV10 relaxes that. Its edges are the free sheet's in HSE06, each moved as spin–orbit coupling moves r²SCAN's. The code is our DFT code, but for the crystal, the spin–orbit shifts and the glass's ε∞, which are VASP's.", "check_against_measurements": {"summary": "This method failed its check, against 20 barriers for holes by photoemission on MoS₂ and WS₂ of one or more layers. A change of insulator was 1.31 eV off (root mean square), where 0.5 was allowed and predicting no change gives 1.28. The values were 1.0 eV off, and the worst, one each of TiO₂ and ZnO, 2.5 eV. Three changes of channel on silica were 0.95 eV off, against 0.57. Six conduction edges by internal photoemission were from 0.4 eV too low to 1.4 eV too high. These figures are from before hydrogen was tethered to the anions in the melt. The channel's gap, which the barrier for electrons subtracts, is unchecked, as are the density, the permittivity and the bonds.", "properties": {}}, "caveats": ["The barriers rest on the dipoles of the film's faces, which the potential and the assumed amount of hydrogen set, and the standard errors leave that out. The potential feels no long-range field, and nothing keeps a film unpolarised. So a stack's barriers are for the film's middle, between faces whose own can differ by 2 eV. An insulator that is grown on a sheet may meet it quite differently, and its screening of the sheet's gap isn't included.", "A stack has a gap if r²SCAN gives it over 0.3 eV at its one k-point. The others are averaged in, and the mean is unsound if they are the majority.", "By our own rule, a cell is partly crystallised if its cations' strongest Bragg peak is over half a perfect crystal's. Glassy ones have 0.15 to 0.4 of it, and some lie between.", "The hybrid's gaps of these glasses can miss those of real films by about 2 eV either way. Silica's is 9.9 eV against a measured 8.9 (Afanas'ev and Stesmans, 2000).", "The quick quench leaves defects in some films, such as molecules of water, or silicon with under four anions."], "against_photoemission": "This very pair wasn't compared. In the check's Al₂O₃ on monolayer WS₂, the barrier for holes is 0.32 eV above one group's measured value. Nitrogen moves the valence edge, and this design may miss by another amount.", "this_stack": {"electron_barrier_ev": 1.089, "hole_barrier_ev": 1.099, "r2scan_gap_at_one_k_point_ev": 1.031}, "mean_of_all_stacks": {"electron_barrier_ev": 0.538, "hole_barrier_ev": 1.65, "percent_with_a_gap": 100.0}, "partly_crystallised": false, "strongest_bragg_peak_of_the_cations": 0.184, "closest_pair_across_without_hydrogen": {"atoms": "S–O", "angstrom": 2.76}, "hydrogens_on_no_anion": 0, "oxygens_with_two_or_more_hydrogens": 0, "quench_ps": 15.0, "structure_from_learned_potential": {"lattice_angstrom": [[10.97, 0.0, 0.0], [-5.485, 9.5, 0.0], [0.0, 0.0, 25.149]], "sites_fractional": [["W", 0.1484, 0.6434, 0.0574], ["S", 0.8138, 0.3102, 0.9953], ["S", 0.8135, 0.309, 0.1182], ["W", 0.3154, 0.9766, 0.0586], ["S", 0.9794, 0.6417, 0.9964], ["S", 0.9817, 0.6446, 0.1195], ["W", 0.1493, 0.1449, 0.0587], ["S", 0.8148, 0.8104, 0.9958], ["S", 0.8146, 0.8101, 0.1201], ["W", 0.3154, 0.4761, 0.0567], ["S", 0.9818, 0.1428, 0.9958], ["S", 0.9818, 0.1446, 0.1194], ["W", 0.481, 0.8097, 0.058], ["S", 0.1479, 0.477, 0.9945], ["S", 0.1497, 0.4764, 0.118], ["W", 0.4801, 0.3091, 0.0585], ["S", 0.1496, 0.98, 0.9977], ["S", 0.1475, 0.9766, 0.1206], ["W", 0.6477, 0.6436, 0.058], ["S", 0.3144, 0.3083, 0.9954], ["S", 0.3149, 0.3115, 0.1205], ["W", 0.8135, 0.9759, 0.058], ["S", 0.4823, 0.6442, 0.995], ["S", 0.4801, 0.6422, 0.1198], ["W", 0.6462, 0.1416, 0.0573], ["S", 0.3151, 0.8105, 0.996], ["S", 0.3133, 0.8084, 0.1205], ["W", 0.8136, 0.4766, 0.0583], ["S", 0.4801, 0.1428, 0.9957], ["S", 0.4818, 0.1435, 0.1205], ["W", 0.9809, 0.8105, 0.0579], ["S", 0.6466, 0.4749, 0.9966], ["S", 0.6477, 0.4772, 0.1207], ["W", 0.9816, 0.3103, 0.0569], ["S", 0.6476, 0.9757, 0.9955], ["S", 0.6466, 0.9759, 0.1203], ["O", 0.6646, 0.686, 0.3411], ["Ga", 0.6653, 0.9138, 0.4895], ["Al", 0.4595, 0.1564, 0.7133], ["O", 0.5465, 0.8644, 0.7535], ["Ga", 0.8007, 0.123, 0.3901], ["O", 0.2042, 0.3993, 0.3772], ["O", 0.9569, 0.4956, 0.4003], ["O", 0.6889, 0.3166, 0.8436], ["O", 0.8326, 0.0548, 0.7089], ["N", 0.7636, 0.609, 0.8777], ["O", 0.1696, 0.7725, 0.2694], ["N", 0.2136, 0.5374, 0.47], ["O", 0.9627, 0.5526, 0.596], ["N", 0.8242, 0.1552, 0.2256], ["Al", 0.9251, 0.3805, 0.6079], ["Al", 0.5246, 0.3521, 0.638], ["Al", 0.1382, 0.8939, 0.4882], ["Al", 0.891, 0.5409, 0.4587], ["N", 0.0089, 0.9222, 0.7044], ["O", 0.8063, 0.6378, 0.4267], ["Ga", 0.4627, 0.8957, 0.6933], ["Ga", 0.6664, 0.9877, 0.2551], ["N", 0.4875, 0.5278, 0.4328], ["N", 0.5051, 0.0859, 0.5396], ["O", 0.4398, 0.4487, 0.654], ["O", 0.4362, 0.3173, 0.5263], ["O", 0.3522, 0.3418, 0.3219], ["N", 0.828, 0.2185, 0.565], ["O", 0.7993, 0.8789, 0.7959], ["Al", 0.4724, 0.9905, 0.4592], ["Ga", 0.8359, 0.8682, 0.3291], ["O", 0.869, 0.232, 0.7879], ["N", 0.9414, 0.229, 0.4417], ["O", 0.9601, 0.777, 0.8072], ["O", 0.9843, 0.4697, 0.202], ["Al", 0.3971, 0.4984, 0.8214], ["O", 0.5393, 0.6855, 0.8416], ["O", 0.6, 0.3372, 0.6973], ["Al", 0.8897, 0.4103, 0.3398], ["Al", 0.7292, 0.4881, 0.727], ["O", 0.5981, 0.1485, 0.7555], ["Ga", 0.5309, 0.5075, 0.5067], ["O", 0.1409, 0.3116, 0.2429], ["Ga", 0.0072, 0.9613, 0.7829], ["Ga", 0.5415, 0.1077, 0.3268], ["N", 0.3793, 0.6301, 0.2849], ["Ga", 0.2056, 0.6977, 0.6329], ["O", 0.353, 0.2177, 0.7438], ["O", 0.9591, 0.837, 0.2944], ["O", 0.6991, 0.8446, 0.2645], ["Al", 0.8613, 0.3769, 0.8155], ["Ga", 0.7619, 0.1815, 0.7171], ["N", 0.6349, 0.8975, 0.5663], ["Ga", 0.3454, 0.0367, 0.5857], ["O", 0.5948, 0.5325, 0.2541], ["N", 0.8421, 0.9206, 0.4965], ["Al", 0.1686, 0.5656, 0.8278], ["Al", 0.56, 0.1322, 0.8264], ["Al", 0.6225, 0.4382, 0.8435], ["Ga", 0.2717, 0.9021, 0.8567], ["Ga", 0.0558, 0.2594, 0.7741], ["O", 0.8948, 0.3457, 0.6772], ["O", 0.3466, 0.9655, 0.7153], ["O", 0.8678, 0.7822, 0.6021], ["Al", 0.643, 0.4234, 0.295], ["Al", 0.564, 0.6707, 0.2838], ["Ga", 0.8273, 0.2674, 0.491], ["Ga", 0.4541, 0.7358, 0.5822], ["Ga", 0.0805, 0.4157, 0.4252], ["O", 0.2932, 0.7528, 0.8272], ["O", 0.2213, 0.8785, 0.6212], ["O", 0.9952, 0.7255, 0.496], ["Ga", 0.0106, 0.218, 0.5625], ["N", 0.7377, 0.2302, 0.3512], ["Ga", 0.1526, 0.8667, 0.6929], ["Al", 0.0088, 0.5011, 0.7193], ["Ga", 0.815, 0.5843, 0.5928], ["N", 0.1241, 0.8069, 0.9024], ["O", 0.9953, 0.521, 0.8542], ["Al", 0.1346, 0.5387, 0.5314], ["Ga", 0.306, 0.3399, 0.7094], ["O", 0.2574, 0.4919, 0.8548], ["O", 0.9629, 0.0676, 0.6088], ["Ga", 0.6322, 0.2791, 0.4077], ["Al", 0.5847, 0.2829, 0.5302], ["O", 0.1044, 0.1922, 0.507], ["Ga", 0.2264, 0.4496, 0.3054], ["N", 0.5748, 0.9949, 0.8625], ["Al", 0.3459, 0.3715, 0.392], ["O", 0.2207, 0.0361, 0.5341], ["O", 0.1001, 0.4633, 0.7693], ["O", 0.6716, 0.0733, 0.4589], ["O", 0.4885, 0.827, 0.4568], ["N", 0.4985, 0.9622, 0.2785], ["Al", 0.9767, 0.0646, 0.4469], ["Ga", 0.0181, 0.5836, 0.2597], ["Al", 0.7735, 0.7141, 0.8158], ["O", 0.3924, 0.5141, 0.7497], ["Al", 0.2795, 0.0493, 0.4051], ["Ga", 0.3473, 0.7796, 0.2786], ["N", 0.1154, 0.259, 0.702], ["O", 0.4006, 0.171, 0.6395], ["Ga", 0.4906, 0.831, 0.8244], ["N", 0.1108, 0.6772, 0.6961], ["Al", 0.9943, 0.339, 0.2387], ["O", 0.8284, 0.4938, 0.2923], ["N", 0.4735, 0.1011, 0.3979], ["Ga", 0.645, 0.0715, 0.5858], ["O", 0.2827, 0.9165, 0.452], ["O", 0.8608, 0.4709, 0.7588], ["O", 0.6195, 0.4196, 0.3651], ["N", 0.6806, 0.7562, 0.6912], ["Ga", 0.49, 0.6269, 0.6896], ["Al", 0.2636, 0.1955, 0.5004], ["O", 0.2126, 0.0854, 0.2434], ["N", 0.3997, 0.7231, 0.6549], ["Al", 0.6475, 0.5778, 0.394], ["O", 0.0948, 0.4061, 0.5838], ["Ga", 0.8151, 0.9058, 0.5757], ["O", 0.9648, 0.4677, 0.5024], ["N", 0.0447, 0.4444, 0.3007], ["O", 0.0946, 0.9874, 0.4393], ["N", 0.7098, 0.3557, 0.4732], ["O", 0.6094, 0.0649, 0.66], ["Ga", 0.8408, 0.7522, 0.4855], ["Al", 0.1353, 0.9273, 0.2816], ["Al", 0.7158, 0.8907, 0.738], ["Al", 0.8438, 0.7686, 0.673], ["O", 0.8016, 0.5919, 0.671], ["O", 0.4623, 0.6162, 0.5326], ["N", 0.1145, 0.1411, 0.8113], ["O", 0.3113, 0.2225, 0.4306], ["N", 0.8608, 0.9933, 0.3819], ["Ga", 0.9634, 0.6717, 0.8689], ["Ga", 0.3974, 0.6322, 0.4602], ["Al", 0.3098, 0.1985, 0.8153], ["O", 0.2639, 0.6948, 0.5635], ["O", 0.6547, 0.3885, 0.5893], ["Al", 0.3344, 0.1893, 0.2915], ["N", 0.4385, 0.3696, 0.8445], ["N", 0.3733, 0.0773, 0.8331], ["O", 0.7168, 0.6009, 0.529], ["O", 0.2485, 0.0333, 0.3357], ["O", 0.518, 0.2423, 0.2826], ["Al", 0.998, 0.0844, 0.6788], ["O", 0.6777, 0.5517, 0.7817], ["H", 0.8651, 0.1107, 0.2005], ["H", 0.5848, 0.5132, 0.2161], ["H", 0.1557, 0.2322, 0.2354], ["H", 0.775, 0.1887, 0.1994], ["H", 0.6657, 0.0129, 0.8798], ["H", 0.7444, 0.6264, 0.9156], ["H", 0.1011, 0.8794, 0.9171], ["H", 0.5378, 0.6804, 0.8802]]}, "structure_after_r2scan": {"lattice_angstrom": [[10.97, 0.0, 0.0], [-5.485, 9.5, 0.0], [0.0, 0.0, 25.149]], "sites_fractional": [["W", 0.1439, 0.6382, 0.0558], ["S", 0.8104, 0.3057, 0.9932], ["S", 0.8093, 0.3043, 0.1172], ["W", 0.3111, 0.9715, 0.0565], ["S", 0.9757, 0.6373, 0.9943], ["S", 0.978, 0.6397, 0.1185], ["W", 0.1455, 0.14, 0.0572], ["S", 0.8115, 0.8066, 0.9939], ["S", 0.8108, 0.805, 0.1189], ["W", 0.3115, 0.4714, 0.0549], ["S", 0.9782, 0.1383, 0.994], ["S", 0.9782, 0.1397, 0.1183], ["W", 0.477, 0.8045, 0.056], ["S", 0.144, 0.4719, 0.9927], ["S", 0.1467, 0.4722, 0.1171], ["W", 0.476, 0.3038, 0.0565], ["S", 0.1454, 0.9751, 0.9956], ["S", 0.1443, 0.9713, 0.1192], ["W", 0.6443, 0.6388, 0.0562], ["S", 0.3104, 0.3035, 0.9932], ["S", 0.3118, 0.3072, 0.119], ["W", 0.8107, 0.9719, 0.0565], ["S", 0.4788, 0.6392, 0.9929], ["S", 0.4769, 0.6375, 0.1182], ["W", 0.643, 0.1377, 0.0555], ["S", 0.3108, 0.8054, 0.9936], ["S", 0.3102, 0.8039, 0.1188], ["W", 0.8104, 0.4718, 0.0567], ["S", 0.4763, 0.1379, 0.9934], ["S", 0.4777, 0.1379, 0.1189], ["W", 0.9777, 0.8056, 0.0563], ["S", 0.6424, 0.4697, 0.9946], ["S", 0.6429, 0.4716, 0.119], ["W", 0.9778, 0.3059, 0.0556], ["S", 0.6444, 0.9711, 0.9936], ["S", 0.6424, 0.9707, 0.1185], ["O", 0.6618, 0.6873, 0.3431], ["Ga", 0.6676, 0.9164, 0.4906], ["Al", 0.4625, 0.1585, 0.714], ["O", 0.549, 0.8668, 0.7539], ["Ga", 0.8002, 0.1237, 0.3915], ["O", 0.2044, 0.4008, 0.3782], ["O", 0.9521, 0.494, 0.4001], ["O", 0.6928, 0.3199, 0.8439], ["O", 0.8354, 0.0572, 0.7092], ["N", 0.7669, 0.6129, 0.8766], ["O", 0.1674, 0.7702, 0.2697], ["N", 0.2102, 0.5531, 0.468], ["O", 0.9666, 0.5555, 0.5957], ["N", 0.822, 0.1532, 0.2263], ["Al", 0.927, 0.3828, 0.6079], ["Al", 0.527, 0.3538, 0.6381], ["Al", 0.1383, 0.893, 0.4889], ["Al", 0.8886, 0.5405, 0.4589], ["N", 0.0122, 0.9258, 0.7043], ["O", 0.8036, 0.6378, 0.4278], ["Ga", 0.4652, 0.8981, 0.6938], ["Ga", 0.6666, 0.989, 0.259], ["N", 0.4843, 0.5261, 0.4341], ["N", 0.5057, 0.0854, 0.5399], ["O", 0.4435, 0.4512, 0.6546], ["O", 0.4364, 0.3169, 0.5272], ["O", 0.3482, 0.3385, 0.3226], ["N", 0.8292, 0.2191, 0.5655], ["O", 0.803, 0.8825, 0.7966], ["Al", 0.473, 0.9902, 0.4604], ["Ga", 0.8343, 0.8669, 0.3302], ["O", 0.8725, 0.2339, 0.7887], ["N", 0.9431, 0.2313, 0.4421], ["O", 0.9628, 0.7771, 0.8049], ["O", 0.9826, 0.4674, 0.2014], ["Al", 0.3991, 0.501, 0.8229], ["O", 0.5409, 0.6888, 0.8416], ["O", 0.6034, 0.338, 0.697], ["Al", 0.8871, 0.408, 0.3397], ["Al", 0.7323, 0.4888, 0.7267], ["O", 0.6016, 0.1513, 0.756], ["Ga", 0.53, 0.5073, 0.508], ["O", 0.1403, 0.3109, 0.2422], ["Ga", 0.011, 0.9644, 0.7828], ["Ga", 0.5375, 0.1055, 0.328], ["N", 0.3776, 0.6285, 0.2853], ["Ga", 0.2108, 0.6999, 0.6344], ["O", 0.3586, 0.2222, 0.7452], ["O", 0.9562, 0.8321, 0.296], ["O", 0.6985, 0.8448, 0.2656], ["Al", 0.865, 0.3791, 0.816], ["Ga", 0.7653, 0.1841, 0.7176], ["N", 0.6367, 0.8971, 0.567], ["Ga", 0.3466, 0.0376, 0.5863], ["O", 0.5922, 0.5322, 0.2562], ["N", 0.8444, 0.9233, 0.4967], ["Al", 0.1719, 0.5678, 0.8284], ["Al", 0.5651, 0.135, 0.8269], ["Al", 0.6252, 0.4406, 0.8434], ["Ga", 0.2711, 0.904, 0.8554], ["Ga", 0.0594, 0.261, 0.7744], ["O", 0.8981, 0.3484, 0.6773], ["O", 0.3494, 0.968, 0.7162], ["O", 0.8718, 0.785, 0.6024], ["Al", 0.6406, 0.421, 0.2956], ["Al", 0.5625, 0.6709, 0.2855], ["Ga", 0.8281, 0.2689, 0.4915], ["Ga", 0.4553, 0.736, 0.5828], ["Ga", 0.0803, 0.4194, 0.4254], ["O", 0.2959, 0.7554, 0.8284], ["O", 0.224, 0.8795, 0.6217], ["O", 0.9935, 0.7253, 0.4963], ["Ga", 0.0126, 0.2204, 0.5625], ["N", 0.7351, 0.2283, 0.3516], ["Ga", 0.1549, 0.8686, 0.6933], ["Al", 0.0123, 0.5031, 0.72], ["Ga", 0.818, 0.5863, 0.5929], ["N", 0.1214, 0.8175, 0.9013], ["O", 0.9992, 0.5249, 0.8544], ["Al", 0.1329, 0.5452, 0.5316], ["Ga", 0.3091, 0.3422, 0.7102], ["O", 0.2591, 0.4935, 0.8564], ["O", 0.9654, 0.0706, 0.6089], ["Ga", 0.6313, 0.2788, 0.4082], ["Al", 0.5849, 0.2822, 0.5308], ["O", 0.1069, 0.1954, 0.5069], ["Ga", 0.225, 0.4476, 0.306], ["N", 0.5846, 0.9994, 0.8629], ["Al", 0.3439, 0.3701, 0.3929], ["O", 0.2202, 0.0359, 0.5348], ["O", 0.1034, 0.4651, 0.77], ["O", 0.6732, 0.0747, 0.4592], ["O", 0.4913, 0.8278, 0.4579], ["N", 0.4959, 0.9599, 0.28], ["Al", 0.9791, 0.0667, 0.447], ["Ga", 0.0149, 0.581, 0.2596], ["Al", 0.7766, 0.7158, 0.8139], ["O", 0.3945, 0.516, 0.7511], ["Al", 0.2788, 0.0475, 0.4061], ["Ga", 0.3446, 0.777, 0.2798], ["N", 0.119, 0.2625, 0.7022], ["O", 0.402, 0.1729, 0.6396], ["Ga", 0.4935, 0.8348, 0.8248], ["N", 0.1144, 0.6795, 0.697], ["Al", 0.9937, 0.3378, 0.2387], ["O", 0.8254, 0.4904, 0.2916], ["N", 0.4727, 0.1001, 0.399], ["Ga", 0.6462, 0.0714, 0.5864], ["O", 0.2833, 0.9157, 0.4532], ["O", 0.8634, 0.4718, 0.7591], ["O", 0.6184, 0.4196, 0.3655], ["N", 0.6841, 0.7574, 0.6924], ["Ga", 0.4933, 0.6296, 0.6908], ["Al", 0.2643, 0.1951, 0.5011], ["O", 0.207, 0.0818, 0.2446], ["N", 0.4029, 0.7249, 0.6556], ["Al", 0.6448, 0.5764, 0.3951], ["O", 0.0961, 0.4089, 0.5826], ["Ga", 0.8182, 0.9081, 0.5764], ["O", 0.9622, 0.468, 0.5028], ["N", 0.043, 0.4429, 0.3008], ["O", 0.0959, 0.9872, 0.4396], ["N", 0.7088, 0.3561, 0.4736], ["O", 0.6106, 0.0668, 0.6603], ["Ga", 0.8399, 0.7534, 0.4863], ["Al", 0.1324, 0.9234, 0.2829], ["Al", 0.7185, 0.8935, 0.7386], ["Al", 0.8472, 0.7705, 0.6733], ["O", 0.8051, 0.5934, 0.6708], ["O", 0.4548, 0.6104, 0.5337], ["N", 0.1176, 0.143, 0.8129], ["O", 0.3124, 0.222, 0.4313], ["N", 0.8651, 0.9979, 0.3814], ["Ga", 0.9659, 0.675, 0.8671], ["Ga", 0.3952, 0.6322, 0.4616], ["Al", 0.3136, 0.2012, 0.8167], ["O", 0.2663, 0.6975, 0.5643], ["O", 0.657, 0.3894, 0.5893], ["Al", 0.3311, 0.1865, 0.2922], ["N", 0.4413, 0.3725, 0.8464], ["N", 0.3788, 0.0808, 0.8347], ["O", 0.7153, 0.6049, 0.5305], ["O", 0.2485, 0.0295, 0.3363], ["O", 0.5147, 0.2405, 0.2832], ["Al", 0.0017, 0.0879, 0.679], ["O", 0.6791, 0.5511, 0.7813], ["H", 0.8609, 0.1062, 0.2015], ["H", 0.5746, 0.5097, 0.2187], ["H", 0.1519, 0.229, 0.236], ["H", 0.7715, 0.1862, 0.2004], ["H", 0.6828, 0.0185, 0.8722], ["H", 0.7488, 0.6332, 0.9142], ["H", 0.0957, 0.8934, 0.9086], ["H", 0.5438, 0.6863, 0.8802]]}, "definitions": "The barrier for holes is the channel's valence edge less the insulator's, and that for electrons is the insulator's conduction edge less the channel's. By our own rule, the glass's valence edge passes over one filled level for every 20 anions, which in oxides usually puts it 0.2 to 0.7 eV under the highest, and with nitrogen can put it further. Its conduction edge passes over up to as many empty levels that are spread over fewer than ten atoms.", "run_times": ["r²SCAN and HSE06 on the channel in our DFT code, 2 runs (3 to 12 atoms): 22 to 28 s each on 16 vCPUs (AMD EPYC, Intel Xeon).", "melt, quench and vibrations of the glass with PET-MAD, 6 runs (129 atoms): 1,003 to 2,839 s each on 4 vCPUs (AMD EPYC, Intel Xeon).", "r²SCAN relaxation of the glass in our DFT code, 6 runs (129 atoms): 113 to 293 s each on 16 vCPUs (AMD EPYC, Intel Xeon).", "levels of the glass in our DFT code, once with HSE06 and twice with dielectric-dependent PBE0, 6 runs (129 atoms): 234 to 451 s each on 16 vCPUs (AMD EPYC).", "melt and quench of the film with PET-MAD, 16 runs (154 atoms): 1,710 to 3,673 s each on 4 vCPUs (AMD EPYC, Intel Xeon).", "relaxation of the sheet on the film with PET-MAD and D3, 16 runs (190 atoms): 431 to 1,202 s each on 4 vCPUs (AMD EPYC, Intel Xeon).", "r²SCAN+rVV10 relaxation of the stack in our DFT code, 16 runs (190 atoms): 59 to 179 s each on 16 vCPUs (AMD EPYC, Intel Xeon)."]}